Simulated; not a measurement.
{"formula": "Al2O3", "space_group": "C2/m", "property": "electric field gradients and quadrupole couplings", "method": {"name": "r²SCAN", "program": "dft", "known_error": "In our tests on 74 crystals, 83 quadrupole couplings of various elements lay typically 10% from the measured ones, and within 25% four times in five, though small ones can be far off."}, "notes": ["The gradients are for atoms at rest. Vzz is the tensor's principal value of largest size. A coupling is the size of eQVzz/h, for the isotope's tabulated quadrupole moment Q (Stone, IAEA, INDC(NDS)-0833, 2021). A site's number counts its element's sites in the structure's order.", "The remaining notes are on the crystal's structure and ground state.", "A crystal with this formula and space group has been made, but this one began from another, predicted structure, and needn't have the same arrangement of atoms.", "The gap in r²SCAN is typically 20 to 30% too narrow, by our tests."], "caution": "Some of these results are doubtful; see the notes after them.", "values": {"sites": {"Al1": {"Vzz_1e21_V_per_m2": 1.41, "asymmetry": 0.95, "Vzz_axis": "at 71° to its shortest bond (to O)", "isotope": "27Al", "quadrupole_coupling_size_MHz": 5.01, "highest_NQR_line_MHz": 1.34}, "Al2": {"Vzz_1e21_V_per_m2": 2.02, "asymmetry": 0.92, "Vzz_axis": "at 71° to its shortest bond (to O)", "isotope": "27Al", "quadrupole_coupling_size_MHz": 7.17, "highest_NQR_line_MHz": 1.92}, "O1": {"Vzz_1e21_V_per_m2": -3.45, "asymmetry": 0.6, "isotope": "17O", "quadrupole_coupling_size_MHz": 2.14, "highest_NQR_line_MHz": 0.604}, "O2": {"Vzz_1e21_V_per_m2": -2.76, "asymmetry": 0.73, "isotope": "17O", "quadrupole_coupling_size_MHz": 1.71, "highest_NQR_line_MHz": 0.473}, "O3": {"Vzz_1e21_V_per_m2": -3.16, "asymmetry": 0.82, "isotope": "17O", "quadrupole_coupling_size_MHz": 1.96, "highest_NQR_line_MHz": 0.533}}}, "structure": {"cell": {"a": 9.738, "b": 3.261, "c": 7.147, "beta": 104.64}, "sites": [["Al", "4i", 0.115, 0, 0.4313], ["Al", "4i", 0.238, 0, 0.8433], ["O", "4i", 0.0734, 0, 0.6664], ["O", "4i", 0.1923, 0, 0.0869], ["O", "4i", 0.3242, 0, 0.6234]], "relaxed_in": "r²SCAN", "starting_structure": "a calculated one from the Alexandria database"}, "ground_state": {"method": "r²SCAN", "program": "dft", "energy_above_hull_meV_per_atom": 88, "magnetic_order": "none"}, "notes_on_the_results": {"notes": ["By Löwdin's projections, Al1's p orbital along the axis of Vzz holds 0.36 electrons, and the two across it 0.40 each on average; Al2's p orbital along the axis of Vzz holds 0.39 electrons, and the two across it 0.39 each on average. These counts move charge from anions to cations, so they compare only between sites with like neighbours, and to about 0.03 electron. In our tests an imbalance of under 0.2 electron followed the gradient poorly.", "Where the asymmetry is near 1, Vzz's sign and axis say little.", "The remaining notes are on the crystal's structure and ground state.", "The crystal lies 88 meV per atom above another structure of this formula, a measured one (COD 2300448) in space group R-3c."]}, "run_times": {"this_property": ["r²SCAN single point with electric field gradients (10 atoms, 384 k-points): 11 s on 4 vCPUs (AMD EPYC).", "r²SCAN single point (10 atoms, 384 k-points): 11 s on 4 vCPUs (AMD EPYC).", "Together these used 88 vCPU-seconds."]}}